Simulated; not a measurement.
{"film": "amorphous In₂O₃", "defect": "one added H", "series": "Added H atoms in amorphous In₂O₃, from site to site", "method": "Plane-wave PAW DFT in our DFT code, at the one k-point (¼, ¼, ¼) and at the film's own fixed lattice. r²SCAN found the structures, with the middle of a smooth cutoff at 330 eV in the searches and then at 540 eV. HSE06, DD-PBE0 and HISS are single points at those structures, at 510 eV. DD-PBE0 has 1/ε∞ = 0.243 of exact exchange, by the film's calculated ε∞, and HISS is a double range-separated hybrid. An even number of electrons was relaxed without spin, and then tested for a lower magnetic state in r²SCAN, but in the hybrids only at saddles with a narrow gap. \"HSE06, relaxed\" is no single point, but has each structure converged again in HSE06. At each charge DFT relaxed starting structures about the site, and for a full shell that stayed there a learned potential proposed more. The lowest form at the site was taken, which needn't be the lowest in the cell. Where hops were searched, it then settled, step by step, into any lower minimum that it reaches with its electrons kept, either over less than 0.2 eV or, if that minimum is no hop away, by a way no higher than its lowest hop. Values are for the settled form unless they say otherwise. H was searched throughout one sphere, of radius 3.5 Å about an O, so its forms lie at different places. At +1 it's a hydroxyl. At −1 it was searched as H⁻ on metal, and separately as a hydroxyl beside two electrons that metals trap within 4.2 Å of the H, and a level takes the lower of those in each method unless it says otherwise. That second search mostly began by drawing two metals together as the O between them made way. It had no learned potential, hops or settling, so how fast its form arises is unknown, and charge 0 wasn't started from it. A hop moves an O or H by over 1.5 Å to another site, or changes what an H is bonded to. It keeps any trapped electrons at every minimum and saddle on its way, and in r²SCAN has a barrier back of at least 0.15 eV. Its barrier is r²SCAN's highest saddle over the start, with no zero-point energy or correction for images. Where it has several, those within 0.1 eV of that one were tested too, and some lower ones, as where its prefactor is large. Its rate adds the waiting time over any of them that lengthens the wait by a quarter or more in some method. An untested one may still be the slowest. A rate is along that one way, and counts no time in any minimum but the start. A hop's end may fall further. A single hop may be undone, so these aren't the activation energies of diffusion. Climbing-image nudged elastic bands (NEBs) ran towards the likeliest neighbouring minima. A saddle was sought at each hump, and any that converged was relaxed down both sides, until saddles, or NEBs with no hump, joined the two ends, or a few rounds had run. The lowest hops found are given, with each sort of end in turn. Rates are from harmonic transition-state theory with quantum modes and no thermal expansion, times Skodje and Truhlar's tunnelling factor for a parabolic barrier. A prefactor is one saddle's rate divided by exp(−barrier/kT), so it includes the zero-point energy, which the barrier leaves out. Every method's rate has r²SCAN's prefactor, in which any other mode within 15 cm⁻¹ of zero counts as 15. The modes are the whole cell's, at the lower cutoff. Structures and charges are r²SCAN's. In, Ga and Zn count as bonded to O within 2.65, 2.35 and 2.5 Å, and to H within 2.45, 2.2 and 2.25. A bond to O is broken or made if it passes that by 0.15 Å on both sides. Coordinates are in Å from the O, the vacant site, the H or the middle of two H.", "film's_making": "The film is modelled by 7 cubic, periodic and stoichiometric cells of 180 atoms, with no surface and no hydrogen of their own. A learned potential cooled each from a melt, at 30 K/ps from 1,900 to 700 K, at no pressure. Most compositions were cooled more slowly, but those like this one then tend to crystallise. 5 more of this film's cells were dropped for beginning to crystallise. r²SCAN relaxed the cells to zero pressure, though a cube keeps a shear stress of about 1 GPa, and aged them: it put a vacancy (neutral, and +2) or a proton at each O, or a hydride beside each metal atom, relaxed, undid that and relaxed again, and kept any form that was over 0.04 eV lower with no O–O or metal–metal bond. A wider search can still find lower ones. A sputtered or ALD film isn't made so, and its structure may differ.", "known_errors": "At 34 sites r²SCAN's search was repeated with twice the effort and another seed. Of their 50 lowest barriers, 37 stayed within 0.05 eV. The rest moved by a median of 24%, and three several-fold, mostly as the defect began in another form. At the full cutoff and with opposite finite differences, 12 hops' r²SCAN prefactors moved by 0.08 of a decade (root mean square; 20%), but the harmonic approximation itself wasn't tested. Converged again in cells eight times as large, in r²SCAN at the lower cutoff, 61 barriers moved by 0.10 eV (root mean square; 12% of their mean), and most where the defect rearranges the film widely. Nine more had saddles whose filled level lay over r²SCAN's conduction edge or within 0.3 eV of it, and at least four of those ionised. Even with their electrons kept at the defect, the nine fell by 25% on average (17% in HSE06 at those structures), and two by over 75%. At the same structures, 31 r²SCAN barriers differed in VASP by 0.05 eV (root mean square; 6%). Against the RPA at the same structures, 36 barriers of defects with H were on average 12% lower in r²SCAN, and 7 to 8% in HSE06 and DD-PBE0, while HISS's scattered by 12%. For 24 of bare vacancies, the root mean square difference was 5% in HSE06 and DD-PBE0, 10% in r²SCAN and 14% in HISS. ", "lab_check": "We found no measurement of single hops in a film, or of H⁻'s, so only H⁺'s long-range diffusion was tested. For H⁺ in crystalline In₂O₃, HSE06's diffusivity at 450 °C was 6 times the measured one, within our bar of 30 times, but its activation energy was 44% (0.21 eV) too high, which misses our bar of 25%. In amorphous InGaZnO₄, HSE06's diffusivity (a geometric mean of eight cells) was off from four measured ones by a factor of 12 (from the logarithms' root mean square), within the bar of 30, being about 12 times too low at 100 °C and 19 times too high at 400. Its activation energy was 54% (0.44 eV) over the slope through those four, which misses the bar of 25%, and the other methods' were 46 to 68% over. The search was widened after the first comparison, in which HSE06 had a factor of 14 and 61%. The four are from one study, by way of a later paper's figure, of films rich in H whose ratio we took to be 1:1:1, and don't lie on one line: deuterium's slope up to 200 °C is 0.89 eV, and H's from 300 °C is 1.29. In crystalline ZnO, where we set no bar as measured slopes disagree, HSE06's diffusivity at 300 °C was about 85 times two measured ones, which traps may lower. Models of films' anneals and transistors' drift that were built on like calculations have missed their tests against measurements.", "cell": {"atoms": "In72 O108", "side_Å": 13.45, "film's_density_g/cm³": 6.77}, "site": "cell 6, site 127, an O that was chosen at random, apart from its cell's others", "charges": [{"charge": "+1", "start": {"hydrogen_is": "a hydroxyl", "hydrogen": [{"nearest_O_Å": 0.97, "next_O_Å": 2.36, "between_those_O_Å": 3.19, "nearest_O's_metals": "In at 2.09 Å (6 O), In at 2.22 Å (6 O)", "Bader_charge_e": 0.59}]}, "search": "28 relaxations at neighbouring places, 39 NEBs and 45 saddles, after pooling with another search in this cell", "hops": [{"hop": "the proton moves to another O", "saddles_on_the_way": 1, "H_moves_Å": [2.11], "film's_change": {"furthest_move": "In by 0.38 Å"}, "saddle": {"its_unstable_mode_moves_most": "H", "hydrogen": [{"nearest_O_Å": 1.206, "next_O_Å": 1.34, "between_those_O_Å": 2.48, "nearest_O's_metals": "In at 2.11 Å (5 O), In at 2.13 Å (5 O), In at 2.57 Å (6 O)", "Bader_charge_e": 0.61}], "atoms_within_3.5_Å_of_the_moving_H_xyz": "H 0.00 0.00 0.00; O -0.84 -0.76 -0.42; O 1.27 0.40 0.20; In 1.62 -1.49 -0.46; O -0.45 1.56 -2.16; In -1.14 -0.47 -2.48; O 1.02 -0.78 -2.68; In -2.55 -1.54 0.58; O 1.66 -2.20 1.75; In 2.67 0.99 1.75; O -0.68 1.97 2.72", "imaginary_wavenumber_cm⁻¹": 1279}, "end": {"hydrogen_is": "a hydroxyl", "hydrogen": [{"nearest_O_Å": 0.978, "next_O_Å": 2.26, "between_those_O_Å": 2.81, "nearest_O's_metals": "In at 2.16 Å (5 O), In at 2.16 Å (6 O), In at 2.59 Å (6 O)", "Bader_charge_e": 0.61}]}, "end_over_the_start_eV": {"r²SCAN": 0.97, "HSE06": 1.0, "DD-PBE0": 1.0, "HISS": 1.08, "HSE06, relaxed": 0.99}, "barrier_eV": {"r²SCAN": 1.42, "HSE06": 1.42, "DD-PBE0": 1.42, "HISS": 1.54, "HSE06, relaxed": 1.42}, "barrier's_range_across_methods": {"eV": 0.13, "percent_of_their_mean": 9}, "zero-point_change_eV": -0.11, "rates": {"100 °C": {"prefactor_THz": 390.0, "log10_of_the_rate_per_second": {"r²SCAN": -4.5, "HSE06": -4.6, "DD-PBE0": -4.6, "HISS": -6.2, "HSE06, relaxed": -4.6}, "range_in_decades": 1.7, "H's_rate_over_D's": 7.6}, "250 °C": {"prefactor_THz": 71.0, "log10_of_the_rate_per_second": {"r²SCAN": 0.2, "HSE06": 0.2, "DD-PBE0": 0.1, "HISS": -1.0, "HSE06, relaxed": 0.2}, "range_in_decades": 1.2, "H's_rate_over_D's": 3.7}, "400 °C": {"prefactor_THz": 32.0, "log10_of_the_rate_per_second": {"r²SCAN": 2.9, "HSE06": 2.9, "DD-PBE0": 2.9, "HISS": 2.0, "HSE06, relaxed": 2.9}, "range_in_decades": 0.9, "H's_rate_over_D's": 2.7}}}, {"hop": "the proton moves to another O", "saddles_on_the_way": 2, "at_the_highest": "a rearrangement on the way", "H_moves_Å": [3.2], "film's_change": {"furthest_move": "In by 3.23 Å", "move_over_0.5_Å": "2 In and 5 O", "bonds_broken": "8 In–O", "bonds_made": "7 In–O"}, "saddle": {"its_unstable_mode_moves_most": "In", "hydrogen": [{"nearest_O_Å": 0.977, "next_O_Å": 2.15, "between_those_O_Å": 2.99, "nearest_O's_metals": "In at 2.19 Å (6 O), In at 2.21 Å (6 O)", "Bader_charge_e": 0.58}], "atoms_within_3.5_Å_of_the_moving_H_xyz": "H 0.00 0.00 0.00; O 0.72 -0.01 -0.66; O -1.27 1.28 1.16; In 2.28 0.53 0.81; In 0.70 -2.01 -1.53; O 1.27 -0.56 2.32; In -2.03 0.00 -1.96; O -1.46 -1.88 -1.62; O 0.93 -2.76 0.60; O 1.22 2.11 1.91; In -0.11 0.79 3.07; In -0.29 3.17 0.87", "imaginary_wavenumber_cm⁻¹": 68}, "end": {"hydrogen_is": "a hydroxyl", "hydrogen": [{"nearest_O_Å": 1.013, "next_O_Å": 1.58, "between_those_O_Å": 2.51, "nearest_O's_metals": "In at 2.16 Å (6 O), In at 2.31 Å (6 O), In at 2.36 Å (6 O), In at 2.54 Å (6 O)", "Bader_charge_e": 0.62}]}, "end_over_the_start_eV": {"r²SCAN": 0.74, "HSE06": 0.68, "DD-PBE0": 0.69, "HISS": 0.69, "HSE06, relaxed": 0.69}, "barrier_eV": {"r²SCAN": 2.15, "HSE06": 2.1, "DD-PBE0": 2.11, "HISS": 2.2, "HSE06, relaxed": 2.12}, "barrier's_range_across_methods": {"eV": 0.1, "percent_of_their_mean": 5}, "zero-point_change_eV": 0.01, "rates": {"100 °C": {"prefactor_THz": 18.0, "log10_of_the_rate_per_second": {"r²SCAN": -15.7, "HSE06": -15.1, "DD-PBE0": -15.3, "HISS": -16.5, "HSE06, relaxed": -15.3}, "range_in_decades": 1.4, "H's_rate_over_D's": 0.9}, "250 °C": {"prefactor_THz": 21.0, "log10_of_the_rate_per_second": {"r²SCAN": -7.4, "HSE06": -6.9, "DD-PBE0": -7.0, "HISS": -7.9, "HSE06, relaxed": -7.1}, "range_in_decades": 1.0, "H's_rate_over_D's": 1.0}, "400 °C": {"prefactor_THz": 22.0, "log10_of_the_rate_per_second": {"r²SCAN": -2.7, "HSE06": -2.4, "DD-PBE0": -2.5, "HISS": -3.2, "HSE06, relaxed": -2.5}, "range_in_decades": 0.8, "H's_rate_over_D's": 1.0}}}, {"hop": "the proton moves to another O", "saddles_on_the_way": 2, "H_moves_Å": [2.55], "film's_change": {"furthest_move": "In by 3.20 Å", "move_over_0.5_Å": "2 In and 5 O", "bonds_broken": "9 In–O", "bonds_made": "7 In–O"}, "saddle": {"its_unstable_mode_moves_most": "H", "hydrogen": [{"nearest_O_Å": 1.204, "next_O_Å": 1.27, "between_those_O_Å": 2.44, "nearest_O's_metals": "In at 2.08 Å (6 O), In at 2.16 Å (5 O), In at 2.25 Å (6 O)", "Bader_charge_e": 0.59}], "atoms_within_3.5_Å_of_the_moving_H_xyz": "H 0.00 0.00 0.00; O 0.28 0.75 0.90; O 0.13 -0.83 -0.95; In 1.98 -0.61 0.32; O -2.37 0.84 0.05; In -2.04 -0.63 -1.39; In -0.84 2.39 0.28; O 1.04 -1.52 1.99; In -0.43 -0.23 2.68; O 0.87 2.90 -1.07; O 3.16 0.38 -1.12; In 0.19 -2.90 -1.88", "imaginary_wavenumber_cm⁻¹": 1045}, "end": {"hydrogen_is": "a hydroxyl", "hydrogen": [{"nearest_O_Å": 0.988, "next_O_Å": 1.82, "between_those_O_Å": 2.58, "nearest_O's_metals": "In at 2.16 Å (6 O), In at 2.30 Å (6 O), In at 2.31 Å (5 O)", "Bader_charge_e": 0.57}]}, "end_over_the_start_eV": {"r²SCAN": 2.11, "HSE06": 2.07, "DD-PBE0": 2.07, "HISS": 2.13, "HSE06, relaxed": 2.07}, "barrier_eV": {"r²SCAN": 2.35, "HSE06": 2.32, "DD-PBE0": 2.33, "HISS": 2.42, "HSE06, relaxed": 2.31}, "barrier's_range_across_methods": {"eV": 0.11, "percent_of_their_mean": 5}, "zero-point_change_eV": -0.11, "rates": {"100 °C": {"prefactor_THz": 850.0, "log10_of_the_rate_per_second": {"r²SCAN": -16.8, "HSE06": -16.3, "DD-PBE0": -16.5, "HISS": -17.7, "HSE06, relaxed": -16.2}, "range_in_decades": 1.5, "H's_rate_over_D's": 4.8}, "250 °C": {"prefactor_THz": 250.0, "log10_of_the_rate_per_second": {"r²SCAN": -8.2, "HSE06": -7.9, "DD-PBE0": -8.0, "HISS": -8.9, "HSE06, relaxed": -7.8}, "range_in_decades": 1.1, "H's_rate_over_D's": 3.1}, "400 °C": {"prefactor_THz": 130.0, "log10_of_the_rate_per_second": {"r²SCAN": -3.5, "HSE06": -3.2, "DD-PBE0": -3.3, "HISS": -4.0, "HSE06, relaxed": -3.1}, "range_in_decades": 0.8, "H's_rate_over_D's": 2.4}}}]}, {"charge": "−1", "start": {"hydrogen_is": "H on metal", "hydrogen": [{"nearest_O_Å": 2.572, "its_metals": "In at 1.90 Å (4 O), In at 2.04 Å (5 O)", "Bader_charge_e": -0.47}]}, "search": "83 relaxations at neighbouring places, 21 NEBs and 24 saddles", "ionising": "It can give electrons to the conduction band, as it becomes a hydroxyl. In r²SCAN the lowest such way found has its top 0.32 eV over the start. That is only an upper bound, and has no rate, since the band lies well over its true edge at this k-point.", "hops": [{"hop": "H moves among the metals", "saddles_on_the_way": 1, "H_moves_Å": [3.98], "film's_change": {"furthest_move": "O by 1.18 Å", "move_over_0.5_Å": "6 O and 2 In", "bonds_broken": "2 In–O", "bonds_made": "3 In–O"}, "saddle": {"its_unstable_mode_moves_most": "H", "hydrogen": [{"nearest_O_Å": 2.359, "its_metals": "In at 1.72 Å (3 O)", "Bader_charge_e": -0.31}], "atoms_within_3.5_Å_of_the_moving_H_xyz": "H 0.00 0.00 0.00; In -1.27 1.07 0.43; O -1.31 -1.75 -0.88; O 2.12 -1.42 -0.71; O 0.17 2.43 1.21; In 1.93 -1.40 1.46; In 0.50 -2.33 -1.76; O 1.68 1.76 -1.93; O 3.13 0.62 0.91; O 0.43 -2.88 1.60; In 3.11 0.42 -1.22; O 1.19 -0.43 3.15; O -2.84 0.75 1.72; In 1.04 3.27 -0.62", "imaginary_wavenumber_cm⁻¹": 92}, "end": {"hydrogen_is": "H on metal", "hydrogen": [{"nearest_O_Å": 2.551, "its_metals": "In at 1.80 Å (4 O), In at 2.27 Å (4 O)", "Bader_charge_e": -0.39}]}, "end_over_the_start_eV": {"r²SCAN": 0.04, "HSE06": 0.02, "DD-PBE0": 0.01, "HISS": 0.03, "HSE06, relaxed": 0.03}, "barrier_eV": {"r²SCAN": 0.2, "HSE06": 0.2, "DD-PBE0": 0.2, "HISS": 0.24, "HSE06, relaxed": 0.19}, "barrier's_range_across_methods": {"eV": 0.05, "percent_of_their_mean": 25}, "zero-point_change_eV": -0.01, "rates": {"100 °C": {"prefactor_THz": 2.7, "log10_of_the_rate_per_second": {"r²SCAN": 9.7, "HSE06": 9.7, "DD-PBE0": 9.8, "HISS": 9.2, "HSE06, relaxed": 9.9}, "range_in_decades": 0.7, "H's_rate_over_D's": 1.1}, "250 °C": {"prefactor_THz": 2.9, "log10_of_the_rate_per_second": {"r²SCAN": 10.5, "HSE06": 10.5, "DD-PBE0": 10.6, "HISS": 10.1, "HSE06, relaxed": 10.6}, "range_in_decades": 0.5, "H's_rate_over_D's": 1.1}, "400 °C": {"prefactor_THz": 3.1, "log10_of_the_rate_per_second": {"r²SCAN": 11.0, "HSE06": 11.0, "DD-PBE0": 11.0, "HISS": 10.7, "HSE06, relaxed": 11.1}, "range_in_decades": 0.4, "H's_rate_over_D's": 1.1}}}], "notes": ["It also shifts to and from a neighbouring place, over less than 0.2 eV and with too low a barrier back to count as a hop."]}], "note_on_the_runs": "A run of rough relaxations has up to four, with the time of all and the steps of the longest.", "run_times": ["rough r²SCAN relaxations of a search, in our DFT code, 29 runs (181 atoms): 112 to 767 s each on 8 vCPUs (AMD EPYC, Intel Xeon).", "rough r²SCAN bands, with their saddles and descents, in our DFT code, 60 runs (181 atoms): 141 to 2,335 s each on 8 vCPUs (AMD EPYC, AMD EPYC 9755, Intel Xeon).", "rough r²SCAN relaxations of a search, in our DFT code, 5 runs (181 atoms): 150 to 839 s each on 4 vCPUs (AMD EPYC, AMD EPYC 9755).", "a rough r²SCAN saddle and its descents, in our DFT code (181 atoms): 857 s on 4 vCPUs (AMD EPYC 9755).", "r²SCAN saddle search and single point, in our DFT code, 5 runs (181 atoms): 242 to 473 s each on 8 vCPUs (AMD EPYC, Intel Xeon).", "single points in HSE06, DD-PBE0, HISS, with the search for lower states, in our DFT code, 5 runs (181 atoms): 40 to 73 s each on one H100.", "HSE06 saddle search and single point, in our DFT code, 3 runs (181 atoms): 33 to 41 s each on one H100.", "r²SCAN relaxation and single point, in our DFT code, 4 runs (181 atoms): 198 to 442 s each on 8 vCPUs (AMD EPYC, Intel Xeon).", "HSE06 relaxation and single point, in our DFT code, 2 runs (181 atoms): 22 to 25 s each on one H100.", "the whole cell's rough r²SCAN force constants, by finite differences, in our DFT code, 4 runs (181 atoms): 228 to 268 s each on one H100.", "single points in HSE06, DD-PBE0, HISS, with the search for lower states, in our DFT code, 3 runs (181 atoms): 42 to 55 s each on one H200.", "HSE06 relaxation and single point, in our DFT code, 2 runs (181 atoms): 28 to 36 s each on one H200.", "HSE06 saddle search and single point, in our DFT code (181 atoms): 89 s on one H200.", "the whole cell's rough r²SCAN force constants, by finite differences, in our DFT code, 2 runs (181 atoms): 236 to 252 s each on one H200.", "single points in r²SCAN, HSE06, DD-PBE0, HISS, with the search for lower states, in our DFT code, 2 runs (181 atoms): 41 to 52 s each on one H100."]}